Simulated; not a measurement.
{"title": "the first reaction of F₂ near the Ge–Ge back bond of (*Ge)₂(*GeH)GeF, on Ge(100)-(2×1), with one H on each dimer atom", "sort": "an etchant's first reaction at a bond", "process": "chemical etching, by neutral molecules or atoms in a vacuum, with no ions, light or solvent", "equation": "the surface + F₂(g) → F (on a further Ge43 and a further Ge54) + F (on its neighbour Ge42), with the surface's Ge43–Ge54 parted", "notation": "A star marks an atom that is bound to the rest of the solid, a dot a dangling bond, and (g) one molecule or atom in the gas.", "surface": "Ge(100)-(2×1), with one H on each dimer atom. On the reacting Ge atom, F took the place of H.", "molecules": ["F₂, fluorine"], "method": {"slab": "The slab was cut from the bulk crystal, with 7 atomic layers and an H-capped back. The lowest 2 layers and their H are held. For this record DFT relaxed all but the 32 held atoms of the slab's 80 (Ge₅₆H₂₃F), in a periodic cell of 11.31 by 11.31 Å at 90° (1.28 nm²) that is 25 Å high. The cell's sides and the held atoms' places were set beforehand, with our DFT code, another plane-wave PAW code.", "dft": "Plane-wave PAW DFT in VASP 6.6.1, with a cutoff of 500 eV, a 2×2 mesh of k-points shifted from Γ by 0.5 and 0.5 of a step, Gaussian smearing of 0.01 eV and a dipole correction. Each gas is one molecule in a box, at the same cutoff. The PAW datasets are VASP's F_GW_new, Ge_GW, Ge_d and H_GW, whose projectors are applied in real space on slabs. Of an element's two, the one with the d shell as valence is for its atoms in the bonds that the search named, those that leave, those bound to N, O or F before the step, and a gas's. Structures were converged on r²SCAN+rVV10's own forces, to 0.045 eV/Å unless a doubt says otherwise, by our optimiser, in which a learned potential only chooses the next point. Each energy is then a single point from a fresh start, with its total moment held at a whole number. Where a closed shell on a slab had orbitals that polarise easily, or a narrow gap, a start with opposed moments was tried too, and a triplet if that won, if the gap was narrow or, in r²SCAN+rVV10, if one atom had filled and empty levels close together. A molecule with a small gap was tried at other total moments. Other methods began from r²SCAN+rVV10's moments, and on a slab kept an open shell's total. The lowest state is given, and that search can miss a lower one. The values in HSE06-D3(BJ), rev-vdW-DF2 and RPBE are such single points on r²SCAN+rVV10's structures, and not those methods' own minima or saddles. RPBE has no dispersion term, so can put a state that dispersion binds, as it does a large adsorbed molecule, far too high. Short launches in RPBE start each run, seed its spins, and print the charges of r²SCAN+rVV10's orbitals, which they then hold still. Their energies and forces, of which VASP can warn, aren't used. HSE06's exact exchange is on VASP's coarser grid (PRECFOCK = Fast), which by an estimate puts about 1% of such cases off by 0.02 to 0.05 eV, or over 10% of a small value.", "search": "Paths were searched with the potential PET-MAD (PET-MAD-S 1.6, learned from r²SCAN without spin), with D3(BJ) added. From 5 choices of reacting atoms it relaxed 80 poses with the bonds half made, tried to climb from 16 of them to saddles, and drove the bonds from 10 other starts, and found 10 paths, repeats included. The choices were of these sorts: end on; side on. One of the lowest paths was then tried in DFT. A lower path, or another reaction altogether, may exist. Any barrier between the gas and the path's start wasn't searched for in DFT. Beside those counts, a second search from 40 new starts, with another learned potential, offered DFT no further path. Paths that begin after some other reaction were refused.", "zero_point_terms": "They are harmonic, from the vibrations of 12 atoms at and around the reacting bonds, with all the others held. DFT's are from central differences of 0.03 Å, which soften the turning of an X–H, so that a free H₂'s or HF's reads up to about 200i cm⁻¹. "}, "known_errors": ["Where 17 saddles from the same search were set against experiments, mostly for small molecules on silicon and metals, r²SCAN+rVV10's energy from the gas was off by 0.38 eV on average (70% of their mean size), and too low in 16. Against seven measured activation energies of eliminations from silanes, halodisilanes and germanes in the gas, r²SCAN+rVV10 with zero-point terms was off by 0.18 eV on average (8%), and missed our mark on the changes between like reactions (0.28 eV off, or about 100% of their mean size). On those molecules ωB97M-V (7%) and CCSD(T) (5%) met our marks. The highest step of one atom's removal didn't predict the measured activation energies of eight whole etches of Si and SiO₂, and missed our mark. Three of those, all by halogens or their atoms, had a stage for which no path to a stable product was found, and the other five were off by 0.8 eV on average (about 80%). These checks, and any counts of repeated searches, are from calculations in our DFT code, another code. The quickest 26 of 28 steps that were searched afresh in both codes had the same sort of outcome, though in one a search found only a part of the path. Their r²SCAN+rVV10 barriers and other energies differed by a mean 0.018 eV (under 2%), and by at most 0.05 eV but for two reaction energies (0.13 and 0.28 eV), whose searches probably found different products. The other 2 weren't compared.", "In a random 44 steps with a whole barrier, a harder search from another seed moved that by a mean 0.04 eV (3%), and lowered no highest saddle by over 0.05 eV, but in two it found only a barrier 0.3 or 0.5 eV (5 or 48%) higher. Of eight with a partial or stray path, it lowered one by 1.05 eV (75% of those barriers' mean). Of 11 with no barrier, it gave a saddle in one. ", "Energies are electronic ones, extrapolated to no smearing, with no zero-point, thermal or entropy terms and no spin–orbit coupling. They hold for this slab and coverage, and the slab's size wasn't varied for this case.", "Only this bond was searched, so the etchant may react more easily at another. "], "doubts": ["Some of these results are doubtful; see the notes after them."], "reacting_bonds": {"mechanism_searched": "A search for the cleavage of just this bond found no path from the whole etchant and surface. So this one asked only for one F–F bond's parting beside it, and the equation tells what followed.", "how_the_search_began": "side on", "bonds_to_break": ["F81–F82"], "pairs_that_the_search_drew_together": ["Ge49–F81", "Ge42–F82"], "bonds_free_to_break_or_stay": ["Ge49–Ge42"]}, "outcome": "No barrier was found along this path. DFT followed it downhill to the reacted state. It starts 0.10 eV below the reactants apart, with the gas's nearest atom 2.7 Å from one of the surface's.", "values": [{"quantity": "barrier from the path's start to its end", "definition": "No saddle was found, in r²SCAN+rVV10. The other methods didn't test that.", "eV": {"r²SCAN+rVV10": 0.0}}, {"quantity": "reaction energy", "definition": "The energy of the path's end less that of the reactants apart. It's negative where the step releases energy. The product is the minimum in which this path ends, and may not be the lowest.", "eV": {"r²SCAN+rVV10": -4.72, "HSE06-D3(BJ)": -4.39, "rev-vdW-DF2": -4.62, "RPBE": -4.02}, "agreement": "The slab's 3 methods with dispersion agree on the sign, and span 0.33 eV, or 7% of r²SCAN+rVV10's value. RPBE, without dispersion, has the same sign as r²SCAN+rVV10.", "zero_point_term_to_add_eV": {"r²SCAN+rVV10": 0.03}}], "states": {"about": "All of these are r²SCAN+rVV10's, unless a key names another method. An atom's number is its place in the cell, and a bonded neighbour is any atom within about 1.3 times the sum of the covalent radii, which at a saddle can be a mere contact. Energies count from the surface before the step, with any arriving gas far away. Stiff vibrations are the harmonic ones above 1300 cm⁻¹, of the atoms around the reacting bonds alone. A slab's gap and edges are those of the whole thin slab at its k-points, surface states and underside included, so they aren't the material's own. Those points omit Γ, so they can overstate even the slab's gap, and serve only to compare states. Where a molecule has no bound empty level, its LUMO is a state of its box. The dipole is the whole cell's, and is positive where its positive end is on top. Bader's charges are left out where their basins were doubtful, and on a slab with covalent bonds between like atoms, where their signs can mislead. Hirshfeld's are on another scale, and are usually several times smaller. ", "in_order": [{"state": "the surface before the step", "is": "a minimum", "lengths_Å": {"Ge49–Ge42": 2.45}, "stiff_vibrations_per_cm": [2088, 2091], "bonded_neighbours_Å": {"Ge42": "Ge50 2.45, Ge49 2.45, Ge37 2.45, Ge34 2.48", "Ge49": "F80 1.77, Ge41 2.45, Ge42 2.45, Ge52 2.51"}, "hirshfeld_charges_e": {"Ge42": -0.01, "Ge49": 0.18}, "gap_eV": {"r²SCAN+rVV10": 1.39, "HSE06-D3(BJ)": 1.75}, "band_edges_from_the_vacuum_eV": {"r²SCAN+rVV10": {"highest_filled": -5.22, "lowest_empty": -3.83}, "HSE06-D3(BJ)": {"highest_filled": -5.41, "lowest_empty": -3.66}}, "dipole_e_Å": -0.24}, {"state": "the arriving gas", "is": "a molecule of F₂", "lengths_Å": {"F81–F82": 1.4}, "bonded_neighbours_Å": {"F81": "F82 1.40", "F82": "F81 1.40"}, "hirshfeld_charges_e": {"F81": 0.0, "F82": 0.0}, "homo_lumo_gap_eV": {"r²SCAN+rVV10": 4.66, "HSE06-D3(BJ)": 7.13}}, {"state": "the path's start", "is": "no minimum, but the point from which DFT's free relaxation began, as the potential's search placed it", "energy_eV": -0.1, "lengths_Å": {"F81–F82": 1.46, "Ge49–F81": 5.14, "Ge42–F82": 6.08, "Ge49–Ge42": 2.45}}, {"state": "the path's end", "is": "a minimum", "energy_eV": -4.72, "lengths_Å": {"F81–F82": 2.72, "Ge49–F81": 5.03, "Ge42–F82": 1.86, "Ge49–Ge42": 2.45}, "stiff_vibrations_per_cm": [2082, 2086], "bonded_neighbours_Å": {"Ge42": "F82 1.86, Ge50 2.43, Ge49 2.45, Ge34 2.48, Ge37 2.76", "Ge49": "F80 1.77, Ge42 2.45, Ge41 2.46, Ge52 2.50", "F81": "Ge54 1.88, Ge43 1.98", "F82": "Ge42 1.86"}, "hirshfeld_charges_e": {"Ge42": 0.12, "Ge49": 0.19, "F81": -0.14, "F82": -0.29}, "gap_eV": {"r²SCAN+rVV10": 1.12, "HSE06-D3(BJ)": 1.47}, "dipole_e_Å": -0.31, "other_bonds_since_the_reactants": "Ge43–F81 and Ge54–F81 formed, and Ge43–Ge54 parted"}]}, "structures": {"about": "Positions in Å of the reacting groups and the atoms that hold them, with the vacuum along +z. The minima and saddles are r²SCAN+rVV10's. The slab is periodic in its plane, so two bonded atoms may be printed a cell apart.", "the path's start": "Ge34 5.65 8.50 12.72; Ge37 8.49 5.65 12.46; Ge41 4.29 4.15 14.01; Ge42 7.17 7.02 14.01; Ge43 4.16 9.98 14.03; Ge49 6.20 5.11 15.20; Ge50 9.03 7.96 15.30; Ge52 7.98 3.34 15.29; Ge54 2.30 9.01 15.30; F80 5.76 5.54 16.85; F81 4.95 9.14 18.13; F82 5.65 9.92 19.14", "the path's end": "Ge34 5.74 8.44 12.70; Ge37 8.30 5.80 12.61; Ge41 4.33 4.16 14.02; Ge42 6.94 7.27 14.52; Ge43 4.45 10.18 13.84; Ge49 6.19 5.07 15.33; Ge50 9.09 7.98 15.40; Ge52 8.03 3.37 15.30; Ge54 1.71 8.85 15.61; F80 5.64 5.19 17.01; F81 3.52 9.33 15.36; F82 6.01 8.32 15.74"}, "notes_on_the_results": {"doubts": ["By the path's end, Ge43–Ge54 parted too. The search didn't ask for that, and the energies include it."]}, "run_times": ["r²SCAN+rVV10 relaxation in VASP, with the learned potential PET-MAD choosing the steps (80 atoms): 592 s on 16 vCPUs (AMD EPYC).", "r²SCAN+rVV10 single point in VASP, after a rough start in RPBE, 7 runs (80 to 82 atoms): 241 to 5,500 s each on 32 vCPUs (AMD EPYC, Intel Xeon).", "search for the step's paths with the learned potential PET-MAD and D3(BJ), 2 runs (82 atoms): 502 to 4,008 s each on 16 vCPUs (AMD EPYC, Intel Xeon).", "starts for a second search with the learned potential PET-MAD and D3(BJ), 2 runs (82 atoms): 217 to 386 s each on 8 vCPUs (AMD EPYC).", "searches for saddles and their ends with a learned potential, and not DFT, 2 runs (82 atoms): 80 to 166 s each on one shared H100.", "search for the lowest product with the learned potential PET-MAD and D3(BJ) (82 atoms): 240 s on 16 vCPUs (AMD EPYC).", "r²SCAN+rVV10 relaxation in VASP, with the learned potential PET-MAD choosing the steps, 4 runs (80 to 82 atoms): 523 to 657 s each on 32 vCPUs (AMD EPYC).", "r²SCAN+rVV10 relaxation of a molecule in VASP, with the learned potential PET-MAD choosing the steps (2 atoms): 123 s on 8 vCPUs (AMD EPYC).", "r²SCAN+rVV10 single point of a molecule in VASP, after a rough start in RPBE (2 atoms): 95 s on 8 vCPUs (AMD EPYC).", "rev-vdW-DF2 single point of a molecule in VASP, after a rough start in RPBE (2 atoms): 82 s on 8 vCPUs (AMD EPYC).", "RPBE single point of a molecule in VASP, after a rough start in RPBE (2 atoms): 48 s on 8 vCPUs (AMD EPYC).", "HSE06-D3(BJ) single point of a molecule in VASP, after a rough start in RPBE (2 atoms): 30 s on 8 vCPUs (AMD EPYC).", "rev-vdW-DF2 single point in VASP, after a rough start in RPBE, 3 runs (80 to 82 atoms): 230 to 305 s each on 16 vCPUs (AMD EPYC).", "RPBE single point in VASP, after a rough start in RPBE, 3 runs (80 to 82 atoms): 171 to 283 s each on 16 vCPUs (AMD EPYC, Intel Xeon).", "HSE06-D3(BJ) single point in VASP, after a rough start in RPBE, 3 runs (80 to 82 atoms): 583 to 891 s each on 32 vCPUs (AMD EPYC, Intel Xeon).", "r²SCAN+rVV10 force constants by finite differences in VASP, 3 runs (80 to 82 atoms): 6,019 to 8,077 s each on 32 vCPUs (AMD EPYC, Intel Xeon).", "r²SCAN+rVV10 force constants by finite differences in VASP (2 atoms): 323 s on 8 vCPUs (AMD EPYC).", "r²SCAN+rVV10 search for saddles and their ends in VASP, with the learned potential PET-MAD choosing the steps (82 atoms): 8,271 s on 32 vCPUs (AMD EPYC).", "search for open lines to the bond with the learned potential PET-MAD and D3(BJ) (82 atoms): 514 s on 16 vCPUs (AMD EPYC).", "r²SCAN+rVV10 search for a direct attack in VASP, with the learned potential PET-MAD choosing the steps, 2 runs (82 atoms): 5,075 to 8,848 s each on 32 vCPUs (AMD EPYC).", "search for an intact product with the learned potential PET-MAD and D3(BJ) (82 atoms): 209 s on 16 vCPUs (Intel Xeon)."]}